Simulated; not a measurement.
{"formula": "TmRh2Si2", "space_group": "I4/mmm", "property": "orbital make-up of the electronic states", "method": {"name": "r²SCAN, with Löwdin's projections of the states", "program": "our DFT code", "known_error": "In our tests on 61 crystals, our DFT code and VASP agreed within 0.05 eV on a centre and 1 point on a share nine times in ten, but another choice of orbitals often changes a share by 10 to 60% of itself, and typically moves a centre by 0.1 eV, or by 0.3 for an early metal's d and 0.7 for a metal's p."}, "notes": ["Our DFT code projects the states on free atoms' orbitals, made orthogonal by Löwdin's method, and our own script averages over energy, so counts and shares are approximate.", "A shell's centre is the mean energy of the middle 80% of its filled states, over all its element's atoms, and its marks are the means around their 10% and 90% points. Its count includes its share of the bonds, so a formally empty shell has one too.", "Energies are from the Fermi level, and states are counted down to −12 eV, or −17 for Tm 5d and Si 3p. A shell may have gaps between its marks, so its centre is a mean and needn't be a level. Weight in a distant band can pull a mark far out, and the centre too.", "Densities of states are of both spins, and are converged to about 5%, except beside narrow peaks and in dips. Those at the Fermi level are averaged over about 0.1 eV, so beside a steep edge they take in its tail.", "The rest of the states lies in shells that aren't named, such as most elements' outer s, or in no orbital, as between the atoms. Most metals' empty p shells aren't projected on, so their neighbours' counts and shares take in part of that weight.", "The d shell of Tm is wide enough to take in part of the neighbours' states, so its weight in the filled states and at the Fermi level can be too high.", "The remaining notes are on the crystal's structure and ground state.", "Tm is calculated as trivalent, with its 4f electrons held in the core, so their moment and levels are left out. Its PAW file is pslibrary's, regenerated with an added f projector that was set by agreement with VASP."], "structure": {"cell": {"a": 4.016, "c": 9.872}, "sites": [["Tm", "2a", 0, 0, 0], ["Rh", "4d", 0, 0.5, 0.25], ["Si", "4e", 0, 0, 0.3788]], "relaxed_in": "r²SCAN", "starting_structure": "a calculated one from the Materials Project"}, "values": {"filled_shells": {"Tm 5d": {"electrons_per_atom": 2.1, "centre_eV": -3.11, "lower_mark_eV": -8.3, "upper_mark_eV": -0.4}, "Rh 4d": {"electrons_per_atom": 8.4, "centre_eV": -3.53, "lower_mark_eV": -5.8, "upper_mark_eV": -1.7}, "Si 3p": {"electrons_per_atom": 2.8, "centre_eV": -4.16, "lower_mark_eV": -6.9, "upper_mark_eV": -1.2}}, "states_at_the_fermi_level_per_eV_per_atom": 0.42, "mean_states_per_eV_per_atom_in_ranges_from_the_fermi_level": {"−1.5 to 0 eV": 0.41, "−0.3 to 0 eV": 0.37, "0 to 0.3 eV": 0.39, "0 to 1.5 eV": 0.46}, "shares_at_the_fermi_level_percent": {"Rh 4d": 37, "Tm 5d": 30, "Si 3p": 23, "the rest": 10}, "states_at_the_fermi_level_per_eV_per_atom_of_its_element": {"Tm 5d": 0.64, "Rh 4d": 0.39, "Si 3p": 0.24}}, "ground_state": {"method": "r²SCAN", "program": "our DFT code", "energy_above_hull_meV_per_atom": 0, "magnetic_order_without_4f_moments": "none"}, "notes_on_the_results": {"notes": ["Within 1.5 eV of the Fermi level the density of states, per eV and atom and averaged over about 0.1 eV, is highest (0.65) at −1.40 eV. Within 1.5 eV of the Fermi level it is lowest (0.32) at −0.30 eV."]}, "run_times": {"this_property": ["Our DFT code, r²SCAN single point with density of states (5 atoms, 10×10×10 k-mesh, 18×18×18 k-mesh for the density of states): 26 s on 4 vCPUs (AMD EPYC)."]}}